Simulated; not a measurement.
{"material": "amorphous Ga₇₁Si₂₉ oxide", "family": "amorphous oxide semiconductors", "design": {"base": "Ga", "second": "Si", "second_percent": 29, "third": null, "third_percent": 0, "fourth": null, "fourth_percent": 0}, "nominal_atomic_percent": {"Ga": 26.84, "O": 62.19, "Si": 10.96}, "method": "One cell of this glass, which learned potentials quenched from the melt and DFT then relaxed. One cell's values scatter about the glass's. Springs kept the hot anions from pairing. So fast a quench leaves more disorder than a real glass has, and the composition may really crystallise or unmix. VASP then calculated the cells in r²SCAN+rVV10 at one k-point, without spin. A cell counts as relaxed if no force is over 0.15 eV/Å. A learned potential proposes how the ions follow a strain or a field, and directions in which it slides are pinned. That can leave one cell's modulus a fifth too high. The moduli are Voigt's averages, an upper bound. Neighbours are counted within 1.32 times the cation's usual distance to its three nearest anions, and their means are over the cations. The mean bond length averages each kind of bond's median. The formation energy is from the elements' crystals and molecules, whose runs had their own cutoff and k-meshes, with no correction. The electrons' responses are plain r²SCAN's. The spectrum is of independent electrons on a finer mesh, with the empty bands raised by HSE06's shift. Tauc's line is fitted where α is 30,000 to 200,000 per cm, and no gap is given where it ends well below the cells' lowest transitions. The index is at 633 nm, from ε∞ in a finite field, with that spectrum's dispersion.", "check_against_measurements": {"summary": "Against measurements on dense films and bulk glasses of oxides and oxynitrides, this method's mean error, and its root-mean-square error in a change, were: density 1% low and 5% (45 cases); Young's modulus 18% low and 21% (29 cases); index 1% high and 3% (34 cases); dielectric constant κ 3% low and 37% (76 cases); Tauc gap 13% low and 23% (31 cases, and 1 with no value). Over amorphous materials of all sorts, they were 1% high and 2% for 50 bond lengths, and 1% high and 13% for 53 coordination numbers. No formation energy or thermal conductivity was compared.", "properties": {"density": {"bar": "met", "least_change_taken_as_resolved": "12%"}, "Young's modulus": {"bar": "missed, with an error in a change of 21% (23% among films), against a bar of 11% and 64% for predicting no change", "least_change_taken_as_resolved": "26%"}, "refractive index": {"bar": "missed, with an error in a change of 4.1% among films, against a bar of 3.5% and 19% for predicting no change", "least_change_taken_as_resolved": "7%"}, "dielectric constant κ": {"bar": "missed, with an error in a change of 37% (45% among films), against a bar of 15% and 90% for predicting no change", "least_change_taken_as_resolved": "57%"}, "mean bond length": {"bar": "missed, with an error in a change of 2.7% among films, against a bar of 2% and 22% for predicting no change", "least_change_taken_as_resolved": "4%"}, "mean coordination number": {"bar": "missed, with an error in a change of 13% (15% among films), against a bar of 10% and 69% for predicting no change", "least_change_taken_as_resolved": "17%"}}}, "atoms_in_the_cell": {"Ga": 26, "O": 61, "Si": 11}, "density_g_per_cm3": 4.03, "youngs_modulus_gpa": 81.067, "mean_coordination": 4.351, "mean_bond_length_angstrom": 1.82, "formation_energy_ev_per_atom": -2.28, "static_dielectric_constant": 8.386, "refractive_index": 1.715, "bulk_modulus_gpa": 65.725, "shear_modulus_gpa": 31.314, "electronic_dielectric_constant": 2.88, "hse06_gap_between_levels_at_gamma_ev": 4.193, "failures": [], "structure_from_the_learned_potential": {"cubic_cell_side_angstrom": 10.876, "positions_angstrom": {"Ga": [[6.844, 6.557, 4.594], [9.197, 5.235, 6.698], [3.688, 6.046, 5.86], [8.43, 3.998, 9.632], [1.548, 0.9, 3.0], [4.043, 10.626, 5.131], [1.251, 0.218, 6.186], [10.868, 2.475, 8.135], [5.432, 1.572, 3.671], [3.585, 0.828, 8.501], [3.736, 9.592, 2.172], [9.267, 4.761, 3.648], [4.936, 4.771, 3.489], [7.13, 9.864, 4.037], [3.414, 2.825, 5.867], [10.288, 6.624, 8.877], [10.832, 6.251, 1.14], [0.828, 7.647, 6.159], [6.791, 5.722, 1.221], [0.53, 3.34, 10.785], [8.094, 0.201, 0.713], [8.856, 1.384, 3.792], [7.443, 2.858, 1.794], [8.892, 7.763, 2.464], [3.141, 8.804, 7.921], [5.735, 9.944, 9.185]], "O": [[2.501, 1.063, 9.875], [10.1, 8.343, 9.252], [6.648, 5.415, 3.024], [4.32, 7.736, 6.898], [2.566, 0.043, 1.554], [9.421, 10.508, 10.593], [9.302, 5.93, 2.231], [5.028, 3.061, 10.35], [0.367, 0.817, 7.617], [7.293, 9.881, 2.025], [7.449, 8.044, 3.663], [7.749, 4.272, 0.517], [10.025, 8.138, 0.96], [3.102, 10.6, 6.961], [0.671, 4.302, 1.54], [2.972, 5.258, 2.965], [1.366, 3.539, 8.983], [3.935, 9.689, 9.267], [4.607, 1.535, 5.347], [5.051, 5.434, 0.766], [6.852, 9.693, 10.541], [0.218, 10.525, 3.002], [4.917, 6.456, 4.506], [4.651, 10.775, 3.285], [4.234, 4.239, 5.147], [5.453, 0.93, 8.922], [6.856, 7.199, 6.302], [0.776, 1.641, 0.74], [10.169, 8.08, 3.784], [2.693, 5.093, 7.103], [2.281, 0.243, 4.628], [8.974, 10.357, 4.416], [9.917, 2.887, 9.714], [8.76, 5.42, 8.5], [1.598, 2.672, 5.925], [8.358, 5.446, 5.121], [7.197, 2.95, 8.806], [4.924, 8.703, 1.149], [6.44, 9.274, 7.731], [3.156, 8.268, 3.254], [2.149, 2.658, 3.15], [5.586, 9.443, 5.298], [10.141, 3.519, 6.699], [10.846, 5.606, 10.31], [10.501, 6.511, 6.982], [1.625, 7.98, 7.74], [3.018, 3.716, 0.887], [3.534, 4.921, 9.513], [5.58, 3.038, 2.612], [0.405, 9.447, 5.578], [8.704, 1.428, 1.924], [3.545, 2.697, 7.784], [0.981, 9.835, 10.671], [0.052, 4.419, 4.374], [2.031, 6.746, 4.952], [7.33, 7.448, 0.994], [7.041, 0.873, 4.159], [8.308, 3.243, 3.447], [6.901, 1.578, 0.229], [10.464, 1.754, 4.664], [1.249, 6.92, 2.176]], "Si": [[6.187, 2.152, 9.749], [2.786, 4.095, 8.346], [10.415, 9.613, 4.144], [2.135, 3.971, 2.223], [10.333, 9.203, 10.585], [0.172, 3.123, 5.309], [2.34, 6.892, 3.303], [4.212, 4.331, 10.859], [5.837, 8.375, 6.575], [6.489, 8.85, 1.005], [1.661, 0.387, 0.173]]}}, "structure_relaxed_by_dft": {"cubic_cell_side_angstrom": 10.848, "positions_angstrom": {"Ga": [[6.826, 6.529, 4.584], [9.16, 5.203, 6.683], [3.683, 6.042, 5.843], [8.405, 3.983, 9.617], [1.515, 0.919, 2.973], [4.026, 10.578, 5.102], [1.255, 0.217, 6.168], [10.835, 2.45, 8.125], [5.417, 1.582, 3.667], [3.562, 0.833, 8.481], [3.732, 9.58, 2.153], [9.26, 4.746, 3.631], [4.922, 4.765, 3.464], [7.102, 9.843, 4.027], [3.418, 2.826, 5.856], [10.296, 6.59, 8.841], [10.812, 6.236, 1.141], [0.815, 7.62, 6.132], [6.777, 5.707, 1.221], [0.528, 3.351, 10.771], [8.087, 0.206, 0.692], [8.846, 1.368, 3.779], [7.424, 2.842, 1.797], [8.871, 7.751, 2.459], [3.116, 8.779, 7.918], [5.708, 9.934, 9.175]], "O": [[2.455, 1.096, 9.838], [10.084, 8.31, 9.22], [6.652, 5.386, 3.02], [4.296, 7.705, 6.881], [2.575, 0.061, 1.541], [9.419, 10.499, 10.531], [9.274, 5.916, 2.214], [4.982, 3.047, 10.347], [0.36, 0.787, 7.609], [7.293, 9.853, 2.02], [7.429, 8.021, 3.657], [7.734, 4.259, 0.523], [10.002, 8.129, 0.954], [3.086, 10.558, 6.94], [0.625, 4.291, 1.586], [2.96, 5.255, 2.963], [1.353, 3.536, 8.958], [3.901, 9.685, 9.268], [4.593, 1.516, 5.343], [5.018, 5.421, 0.797], [6.858, 9.677, 10.508], [0.217, 10.47, 2.974], [4.894, 6.465, 4.464], [4.673, 10.741, 3.265], [4.263, 4.233, 5.143], [5.433, 0.938, 8.895], [6.832, 7.152, 6.307], [0.773, 1.644, 0.784], [10.156, 8.029, 3.792], [2.667, 5.078, 7.066], [2.273, 0.246, 4.596], [8.957, 10.317, 4.412], [9.882, 2.857, 9.707], [8.743, 5.405, 8.49], [1.597, 2.647, 5.94], [8.34, 5.432, 5.101], [7.148, 2.969, 8.776], [4.914, 8.678, 1.126], [6.404, 9.244, 7.723], [3.153, 8.282, 3.27], [2.167, 2.664, 3.163], [5.575, 9.406, 5.287], [10.1, 3.483, 6.675], [10.844, 5.561, 10.286], [10.481, 6.464, 6.947], [1.605, 7.933, 7.731], [2.95, 3.738, 0.865], [3.525, 4.931, 9.48], [5.555, 3.038, 2.586], [0.414, 9.42, 5.565], [8.713, 1.423, 1.909], [3.544, 2.696, 7.776], [0.997, 9.805, 10.643], [0.08, 4.413, 4.368], [2.026, 6.737, 4.931], [7.32, 7.429, 0.98], [7.028, 0.881, 4.147], [8.293, 3.224, 3.456], [6.875, 1.581, 0.229], [10.481, 1.74, 4.619], [1.286, 6.93, 2.13]], "Si": [[6.152, 2.163, 9.727], [2.771, 4.093, 8.321], [10.395, 9.573, 4.132], [2.108, 3.976, 2.237], [10.319, 9.184, 10.544], [0.185, 3.11, 5.299], [2.347, 6.895, 3.29], [4.176, 4.332, 10.837], [5.818, 8.339, 6.564], [6.483, 8.83, 0.997], [1.651, 0.395, 0.178]]}}, "run_times": ["melt and quench on the learned potential PET-MAD-S 1.6 (with VASP's single points, to correct its pressure), 6 runs (98 to 103 atoms): 2,166 to 5,388 s each on 16 vCPUs (AMD EPYC).", "r²SCAN+rVV10 relaxation in VASP, 6 runs (98 to 103 atoms): 622 to 2,976 s each on 16 vCPUs (AMD EPYC, Intel Xeon).", "r²SCAN response to a field in VASP, 4 runs (98 to 103 atoms): 1,852 to 2,724 s each on 16 vCPUs (AMD EPYC, Intel Xeon).", "r²SCAN+rVV10 force constants in VASP, 4 runs (98 to 103 atoms): 1,328 to 1,475 s each on 16 vCPUs (AMD EPYC).", "r²SCAN+rVV10 elastic constants in VASP, 6 runs (98 to 103 atoms): 2,137 to 3,042 s each on 16 vCPUs (AMD EPYC, Intel Xeon).", "HSE06 levels in VASP, 4 runs (98 to 103 atoms): 205 to 368 s each on 16 vCPUs (AMD EPYC).", "r²SCAN optical spectrum in VASP, 4 runs (98 to 103 atoms): 997 to 1,907 s each on 16 vCPUs (AMD EPYC, Intel Xeon)."]}